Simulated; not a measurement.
{"formula": "YScO3", "space_group": "Pnma", "property": "Seebeck coefficient against doping and temperature", "of": {"carriers": "electrons"}, "method": {"name": "Boltzmann equation at a constant relaxation time, on HSE06's bands with spin–orbit coupling, as our own script fitted them to its levels and r²SCAN's", "program": "The DFT code and BoltzTraP2 26.3.1", "known_error": "In our only tests with gaps over 1 eV in r²SCAN, on three oxides and TiCoSb, whose gaps reach 2.2 eV, it fell short of all 14 measured coefficients, typically by a third."}, "notes": ["BoltzTraP2 interpolated the bands from 170 k-points that symmetry leaves distinct, and misses further points near the edges by about 1 meV.", "Each mass is that of one parabolic band with as many electrons and the same conductivity or Seebeck coefficient.", "The values without an axis are for grains of all orientations side by side.", "While one sign of carrier conducts, the coefficient depends on how the relaxation time changes with energy, and not on its length. The second set of values has scattering in proportion to the density of states, which in doped crystals missed measurements by more, nearly always falling short, and sometimes had the wrong sign.", "Doping only moves the Fermi level in the static crystal's bands, which is crude at 10²¹ per cm³. Phonon drag and polarons are left out, and whether the crystal can be so doped or so heated isn't calculated.", "The remaining notes are on the crystal's structure and ground state.", "The gap in r²SCAN is typically 20 to 30% too narrow, by our tests."], "caution": "Some of these results are doubtful; see the notes after them.", "values": {"net_doping_per_cm3": [1e+18, 1e+19, 1e+20, 1e+21], "seebeck_coefficient_microvolt_per_K": {"300 K": [-743, -545, -350, -175], "600 K": [-830, -632, -434, -239], "900 K": [-866, -667, -469, -271]}, "seebeck_coefficient_with_scattering_by_density_of_states_microvolt_per_K": {"300 K": [-650, -452, -258, -101], "600 K": [-769, -570, -374, -189], "900 K": [-831, -633, -435, -244]}, "seebeck_coefficient_by_axis_microvolt_per_K": {"a": {"300 K": [-739, -541, -347, -177], "600 K": [-846, -647, -450, -257], "900 K": [-885, -687, -488, -291]}, "b": {"300 K": [-721, -523, -328, -157], "600 K": [-806, -608, -410, -215], "900 K": [-836, -638, -440, -241]}, "c": {"300 K": [-783, -584, -387, -195], "600 K": [-847, -648, -450, -252], "900 K": [-879, -681, -482, -284]}}, "conductivity_over_relaxation_time_1e18_per_ohm_m_s": {"300 K": [0.0096, 0.096, 0.95, 8.9], "600 K": [0.0075, 0.075, 0.75, 7.2], "900 K": [0.0062, 0.062, 0.62, 6.0]}, "conductivity_over_relaxation_time_by_axis_1e18_per_ohm_m_s": {"a": {"300 K": [0.0064, 0.064, 0.63, 5.8], "600 K": [0.0053, 0.053, 0.53, 5.1], "900 K": [0.0047, 0.047, 0.47, 4.7]}, "b": {"300 K": [0.014, 0.14, 1.3, 12], "600 K": [0.009, 0.09, 0.89, 8.2], "900 K": [0.0065, 0.065, 0.65, 6.1]}, "c": {"300 K": [0.0085, 0.085, 0.87, 9.5], "600 K": [0.0083, 0.083, 0.83, 8.2], "900 K": [0.0073, 0.073, 0.73, 7.1]}}, "fermi_level_above_the_conduction_band_bottom_eV": {"300 K": [-0.15, -0.09, -0.03, 0.04], "600 K": [-0.38, -0.25, -0.14, -0.01], "900 K": [-0.62, -0.44, -0.26, -0.07]}, "conductivity_mass_in_electron_masses": {"300 K": [2.9, 2.9, 3.0, 3.2], "600 K": [3.7, 3.7, 3.8, 3.9], "900 K": [4.5, 4.6, 4.6, 4.7]}, "seebeck_mass_in_electron_masses": {"300 K": [6.9, 6.9, 7.1, 7.7], "600 K": [6.8, 6.8, 6.8, 6.7], "900 K": [5.9, 5.9, 5.9, 5.8]}, "highest_power_factor_over_relaxation_time_1e10_W_per_m_K2_s": {"300 K": 27, "600 K": 41, "900 K": 44}, "doping_at_that_power_factor_per_cm3": {"300 K": 1e+21, "600 K": 1e+21, "900 K": 1e+21}, "seebeck_coefficient_at_that_power_factor_microvolt_per_K": {"300 K": -175, "600 K": -239, "900 K": -271}, "gap_of_these_bands_eV": 6.32}, "structure": {"cell": {"a": 5.712, "b": 7.912, "c": 5.42}, "sites": [["Y", "4c", 0.0631, 0.25, 0.4801], ["Sc", "4a", 0, 0, 0], ["O", "4c", 0.4433, 0.25, 0.6294], ["O", "8d", 0.194, 0.5678, 0.6912]], "relaxed_in": "r²SCAN", "starting_structure": "a calculated one from the Materials Project"}, "ground_state": {"method": "r²SCAN", "program": "dft", "energy_above_hull_meV_per_atom": 15, "magnetic_order": "none"}, "notes_on_the_results": {"notes": ["The bands are r²SCAN's, corrected by a fit to HSE06's own levels at 38 k-points. Near the edges the fit misses a point that is left out of it by about 6 meV, on average.", "The bands have a gap of 6.32 eV, against a gap of 5.06 eV in r²SCAN with spin–orbit coupling.", "Within 0.3 eV of their bottom, the conduction bands have minima at Γ (one valley), at the zone-boundary point k = (0.5, 0, 0.5) (one valley, shared by 2 bands, 0.04 eV higher), at a point near k = (0, 0, 0.29) (2 valleys, 0.06 eV higher), at Γ (one valley, 0.14 eV higher) and further off at other points. Here k is in the reciprocal axes of the conventional cell. Valleys with a barrier of under 15 meV between them count as one.", "The highest power factor is sought among the dopings of 10¹⁷ to 10²¹ per cm³ that give the coefficient the carriers' own sign, and leave the Fermi level within 0.5 eV of the gap. At 300, 600 and 900 K it is still rising at one of those limits."]}, "run_times": {"this_property": ["r²SCAN+SOC single point with band energies, 7 runs (20 atoms, 36 k-points): from 20 s (bands at 8 k-points) to 3.3 min (bands at 51 k-points) on 16 vCPUs, summing to 9.5 min.", "Gaussian-process model of a hybrid's correction to the bands, 3 runs: 2 to 4 s each on 4 vCPUs (AMD EPYC), summing to 8 s.", "HSE06+SOC single point with band energies, 4 runs (20 atoms, 3×3×3 k-mesh, light settings): from 2.6 min (bands at 6 k-points) to 6.1 min (bands at 9 k-points) on 32 vCPUs (AMD EPYC), summing to 17 min.", "BoltzTraP2, band interpolation and Boltzmann transport (20 atoms, 23 bands, 170 irreducible k-points): 10 s on 4 vCPUs (AMD EPYC).", "BoltzTraP2, band interpolation and search for valleys (20 atoms, 23 bands, 170 irreducible k-points): 4 s on 4 vCPUs (AMD EPYC).", "Together these used 12 vCPU-hours."]}}